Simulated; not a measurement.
{"formula": "MgP2", "space_group": "P2_1/c", "property": "refractive index and optical absorption", "method": {"name": "r²SCAN by independent particles, moved to HSE06's gap, without excitons, local fields, phonons or spin–orbit coupling", "program": "dft", "known_error": "In our tests on 54 crystals with direct gaps over 1.2 eV, it missed the refractive index measured below the gap by 3% on average, while Abbe numbers were about a quarter too high, and absorption near the edge was often only half the measured."}, "notes": ["The onsets share the error of HSE06's gap. In our tests on 150 semiconductors to which it gave 1 to 4 eV, HSE06 missed the measured gap by 0.3 eV on average, and was up to about 1 eV too narrow in ionic ones."], "caution": "Some of these results are doubtful; see the notes after them.", "values": {"refractive_index_at_long_wavelengths": 2.6, "electronic_permittivity": 6.75, "refractive_index_at_589_nm": 2.74, "refractive_index_at_589_nm_by_polarisation": {"at 5° from c": 2.67, "along b": 2.77, "nearly perpendicular to the bc plane": 2.78}, "birefringence_at_long_wavelengths": 0.109, "birefringence_at_589_nm": 0.106, "abbe_number": null, "onset_of_direct_absorption_at_1_per_μm_eV": 1.6, "onset_above_band_gap_eV": 0.13, "onset_of_direct_absorption_at_10_per_μm_eV": 3.17, "direct_absorption_at_589_nm_per_μm": 2.1, "efficiency_of_an_ideal_solar_cell_0.5_μm_thick_by_direct_absorption_percent": 26.2}, "structure": {"cell": {"a": 9.38, "b": 7.635, "c": 7.937, "beta": 102.34}, "sites": [["Mg", "4e", 0.0742, 0.2468, 0.3912], ["Mg", "4e", 0.3897, 0.6004, 0.2243], ["P", "4e", 0.0945, 0.7368, 0.901], ["P", "4e", 0.2321, 0.5267, 0.4498], ["P", "4e", 0.2464, 0.5164, 0.9161], ["P", "4e", 0.3679, 0.5625, 0.7109]], "relaxed_in": "r²SCAN", "starting_structure": "a guess, made by putting other elements into another crystal's structure, and relaxing or resizing it with learned potentials"}, "ground_state": {"method": "r²SCAN", "program": "dft", "energy_above_hull_meV_per_atom": 64, "magnetic_order": "none"}, "notes_on_the_results": {"notes": ["Every transition is moved up by 0.46 eV, which makes the least direct gap 1.50 eV, as in HSE06. The band gap in HSE06 is 1.47 eV, and without phonons nothing is absorbed between the two.", "The transition across r²SCAN's least direct gap, at Γ, is weak: its Kane energy 2|p|²/m is 0.35 eV, as a mean over polarisations. The first transition at that point whose mean Kane energy is 1 eV or more lies 2.13 eV higher.", "Some polarisation reaches 1 per μm at 1.52 eV, and at 1.80 eV all of them do, a spread of 0.28 eV. The first polarisation lies along c and the last nearly perpendicular to the bc plane, 81° apart.", "Up to 9 eV, the mean ε₂, smoothed by 0.1 eV, has peaks of 0.91 at 1.9 eV and 12 at 5.8 eV.", "Light of 589 nm lies above the direct gap, so the index there is the real part of a complex one, which we haven't tested and which can change fast with the wavelength. The mean index rises by 0.1831 from 656 to 486 nm, for an Abbe number of 9.5, which doesn't count, since the crystal absorbs at or near those wavelengths.", "Sunlight (AM1.5G) offers 30.1 mA/cm² above the band gap of 1.47 eV, of which a film 500 nm thick on a mirror, with no reflection at its front, absorbs 24.4. With only the radiative loss of a perfect absorber with that gap, a film's efficiency would be 26.2%.", "The remaining notes are on the crystal's structure and ground state.", "At its size, the gap in r²SCAN is typically 20 to 40% too narrow, by our tests, and can be under half the real one."]}, "run_times": {"this_property": ["HSE06 single point with band energies (24 atoms, 30 k-points, bands at 4 k-points): 31 s on 32 vCPUs (AMD EPYC).", "r²SCAN single point with independent-particle optics (24 atoms, 36 k-points, 18-point k-mesh for the optics, 183 bands, k·p interpolation between the k-points): 1.8 min on 4 vCPUs (AMD EPYC).", "r²SCAN single point with independent-particle optics (24 atoms, 36 k-points, 1 k-point for the optics, 35 empty bands): 12 s on 16 vCPUs (AMD EPYC).", "Together these used 27 vCPU-minutes."]}}